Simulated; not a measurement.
{"formula": "La5Ni2Sb", "space_group": "I4/mcm", "property": "magnetic ground state among collinear orders", "method": {"name": "r²SCAN", "program": "dft", "known_error": "On metals of V to Ni other than oxides and halides in our tests, it told rightly whether a magnet has a net moment or is an antiferromagnet in 82 of 96, made strong magnets' net moments 14% too large on average, and gave moments to 13 of 22 that have no magnetic order. Its competing phases and elements may have used any of our builds. Put on one zero, their energies agreed within 0.13 meV per atom in nine of ten, but about one magnetic run in fifty ended in another state."}, "notes": ["The moments are spins alone, and a site's is that within a sphere whose radius is about 0.4 of its atom's shortest bond.", "A label such as La1 counts that element's sites, in the structure's order.", "The values with spin–orbit coupling rest on a further run, with no atom moved and the spins started along c. All the others leave it out.", "The polarisation is averaged over about 0.1 eV.", "Moments that are too large can reverse the polarisation's sign, as they do in iron.", "In our tests r²SCAN made most magnetic metals' net moments too large, a few by over half. A weak moment can be several times too large, and even a large one may not be real."], "caution": "Some of these results are doubtful; see the notes after them.", "values": {"magnetic_order": "ferromagnetic", "kind_of_order_is_decided_in_this_method": true, "net_moment_μB_per_formula_unit": 0.68, "magnetisation_T": 0.035, "site_moments_μB": {"La1": -0.07, "La2": 0.04, "Ni": 0.13}, "spin_polarisation_at_fermi_level_percent": 7, "with_spin_orbit": {"net_spin_moment_μB_per_formula_unit": 0.63}, "without_it_on_the_same_k_points": {"net_spin_moment_μB_per_formula_unit": 0.64}, "list_of_orders": [{"order": "parallel spins", "energy_meV_per_magnetic_atom": 0}, {"order": "no moments", "energy_meV_per_magnetic_atom": 8.4}]}, "structure": {"cell": {"a": 8.133, "c": 13.724}, "sites": [["La", "4c", 0, 0, 0], ["La", "16l", 0.1545, 0.6545, 0.1358], ["Ni", "8h", 0.366, 0.866, 0], ["Sb", "4a", 0, 0, 0.25]], "relaxed_in": "r²SCAN", "starting_structure": "a calculated one from the Alexandria database"}, "ground_state": {"method": "r²SCAN", "program": "dft", "energy_above_hull_meV_per_atom": 43}, "notes_on_the_results": {"notes": ["By their coarse meshes of k-points, the list's energies can be several meV off.", "DFT often gives a metal weak moments that the real one lacks, so this one's may not be real.", "This is the lowest state found from eight collinear starts. The list's distances and energies, per magnetic atom, are from rougher runs with fewer k-points, on the structure relaxed from parallel spins. With the full k-points, and relaxed only where that promised a gain, the best other state lies 9.1 meV per magnetic atom higher. The atoms that count as magnetic here are 1/5 of the La and all of the Ni."]}}